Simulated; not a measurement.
{"formula": "WMoRhPt", "space_group": "Pmmm", "property": "relaxed structure and formation energy", "method": {"name": "r²SCAN", "program": "dft", "known_error": "On alloys and other crystals with few anions or none in our tests, it missed measured formation enthalpies by 0.05 eV per atom and volumes by 1.5% on average. Its competing phases and elements may have used any of our builds. Put on one zero, their energies agreed within 0.13 meV per atom in nine of ten, but about one magnetic run in fifty ended in another state."}, "notes": ["A learned potential took the relaxation's first steps, and DFT finished it. No distortion of lower symmetry was looked for, except any that an order of spins or orbitals brings, so the crystal may be unstable against one.", "The values with spin–orbit coupling rest on a further run, with no atom moved. All the others leave it out.", "The hull is built from a list of measured and predicted phases of these elements, in the same method. Most of those were relaxed by a learned potential and then loosely by DFT, which in a few left the potential's cell as it was.", "In our tests the cohesive energies of 22 transition metals missed by 0.4 eV per atom on average, and a compound carries its elements' errors in proportion.", "The states at the Fermi level are averaged over about 0.1 eV.", "The formation energy is relative to bcc W, bcc Mo, fcc Rh and fcc Pt.", "Our list of phases has no other structure of this formula, so none was compared."], "values": {"formation_energy_eV_per_atom": -0.232, "energy_above_hull_meV_per_atom": 41, "cohesive_energy_eV_per_atom": 6.41, "band_gap_eV": 0.0, "states_at_fermi_level_per_eV_per_atom": 0.62, "unenhanced_sommerfeld_coefficient_mJ_per_K2_per_mol_of_atoms": 1.46, "density_g_per_cm3": 16.14, "volume_Å3_per_atom": 14.87, "magnetic_order": "none", "formation_energy_with_spin_orbit_eV_per_atom": -0.226, "band_gap_with_spin_orbit_eV": 0.0, "states_at_fermi_level_with_spin_orbit_per_eV_per_atom": 0.62, "dimensions_of_bonding": 3, "is_polar": false, "nearest_neighbours_Å": {"Rh–Pt": 2.72, "W–Mo": 2.72}, "neighbours": {"W": "4 Mo at 2.72 Å, 4 Rh at 2.78 Å and 4 Pt at 2.78 Å [cuboctahedron]", "Mo": "4 W at 2.72 Å, 4 Pt at 2.78 Å and 4 Rh at 2.78 Å [cuboctahedron]", "Rh": "4 Pt at 2.72 Å, 4 W at 2.78 Å and 4 Mo at 2.78 Å [cuboctahedron]", "Pt": "4 Rh at 2.72 Å, 4 Mo at 2.78 Å and 4 W at 2.78 Å [cuboctahedron]"}, "shortest_distances_of_other_pairs_Å": {"W–W": 3.84, "Mo–Mo": 3.84, "Rh–Rh": 3.84, "Pt–Pt": 3.84}, "lowest_mixture_of_other_formulas": [{"formula": "MoPt", "space_group": "Pmma", "share_of_atoms": 0.5, "formation_energy_eV_per_atom": -0.348, "structure_is_from": "the Materials Project"}, {"formula": "WRh2", "space_group": "Pnma", "share_of_atoms": 0.375, "formation_energy_eV_per_atom": -0.264, "structure_is_from": "Alexandria"}, {"formula": "W", "share_of_atoms": 0.125}], "energy_above_that_mixture_meV_per_atom": 41}, "structure": {"cell": {"a": 3.839, "b": 3.843, "c": 4.03}, "sites": [["W", "1a", 0, 0, 0], ["Mo", "1f", 0.5, 0.5, 0], ["Rh", "1d", 0.5, 0, 0.5], ["Pt", "1g", 0, 0.5, 0.5]], "relaxed_in": "r²SCAN", "before_relaxation": {"source": "a calculated one from the Alexandria database", "space_group": "Pmmm", "cell": {"a": 3.865, "b": 3.873, "c": 4.061}, "sites": [["W", "1a", 0, 0, 0], ["Mo", "1f", 0.5, 0.5, 0], ["Rh", "1d", 0.5, 0, 0.5], ["Pt", "1g", 0, 0.5, 0.5]]}}, "notes_on_the_results": {"notes": ["No lower state came from starting with parallel or opposed spins."]}, "run_times": {"relaxation_and_ground_state": ["The learned potential PET-MAD, first guess at the structure, which DFT may not use (4 atoms): 10 s on 4 vCPUs (AMD EPYC).", "r²SCAN single point, 13 runs: from 7 s (4 atoms, 150 k-points, spin-polarised) to 27 s (8 atoms, 320 k-points, spin-polarised, light settings) on 4 vCPUs (AMD EPYC), summing to 2.7 min.", "r²SCAN relaxation (4 atoms, 588 k-points, 4 steps): 11 s on 4 vCPUs (AMD EPYC).", "r²SCAN relaxation (4 atoms, 3,456 k-points, 5 steps): 16 s on 16 vCPUs (AMD EPYC).", "r²SCAN single point with band energies (4 atoms, 686 k-points, bands at 569 k-points): 13 s on 4 vCPUs (AMD EPYC).", "r²SCAN single point with density of states (4 atoms, 2,662 k-points): 23 s on 4 vCPUs (AMD EPYC).", "r²SCAN+SOC single point with density of states (4 atoms, 2,662 k-points): 28 s on 16 vCPUs (AMD EPYC).", "Together these used 26 vCPU-minutes."]}}